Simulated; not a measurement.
{"formula": "Pd5PtAu2", "space_group": "Pbam", "property": "electric field gradients and quadrupole couplings", "method": {"name": "r²SCAN", "program": "our DFT code", "known_error": "These runs use's own PAW data, which differ from the ground state's."}, "notes": ["The gradients are for atoms at rest. Vzz is the tensor's principal value of largest size. A coupling is the size of eQVzz/h, for the isotope's tabulated quadrupole moment Q (Stone, IAEA, INDC(NDS)-0833, 2021). A site's number counts its element's sites in the structure's order.", "Spin–orbit coupling is left out, which can move the gradients at and beside Pt and Au. In our tests it moved some heavy elements' by next to nothing, and Bi's in Bi₂Se₃ by over half.", "We haven't compared a gradient at Pt with measurement, so the known error doesn't cover it."], "caution": "Some of these results are doubtful; see the notes after them.", "structure": {"cell": {"a": 5.586, "b": 11.176, "c": 3.991}, "sites": [["Pd", "2a", 0, 0, 0], ["Pd", "4g", 0.0111, 0.2503, 0], ["Pd", "4h", 0.2402, 0.6232, 0.5], ["Pt", "2c", 0, 0.5, 0], ["Au", "4h", 0.2406, 0.8734, 0.5]], "relaxed_in": "r²SCAN", "starting_structure": "a calculated one from the Alexandria database"}, "values": {"sites": {"Pd1": {"Vzz_1e21_V_per_m2": -3.16, "asymmetry": 0.84, "isotope": "105Pd", "quadrupole_coupling_size_MHz": 50.4, "highest_NQR_line_MHz": 13.7}, "Pd2": {"Vzz_1e21_V_per_m2": 3.19, "asymmetry": 0.51, "isotope": "105Pd", "quadrupole_coupling_size_MHz": 50.9, "highest_NQR_line_MHz": 14.6}, "Pd3": {"Vzz_1e21_V_per_m2": -3.31, "asymmetry": 0.77, "isotope": "105Pd", "quadrupole_coupling_size_MHz": 52.9, "highest_NQR_line_MHz": 14.5}, "Pt": {"Vzz_1e21_V_per_m2": 6.13, "asymmetry": 0.32}, "Au": {"Vzz_1e21_V_per_m2": 0.72, "asymmetry": 0.24, "Vzz_axis": "at 43° to its shortest bond (to Pd)", "isotope": "197Au", "quadrupole_coupling_size_MHz": 9.56, "highest_NQR_line_MHz": 4.83}}}, "ground_state": {"method": "r²SCAN", "program": "our DFT code", "energy_above_hull_meV_per_atom": 24, "magnetic_order": "none"}, "notes_on_the_results": {"notes": ["At Au, a coarser mesh of k-points changes the gradient by 18%.", "By Löwdin's projections in our DFT code, Au's d orbitals hold 9.71 electrons, and dxy + dx²−y² − (dxz + dyz)/2 − dz² is −0.01, with z along the axis of Vzz. These counts move charge from anions to cations, so they compare only between sites with like neighbours, and to about 0.03 electron. A positive imbalance makes Vzz more positive, but uneven p orbitals, which aren't counted, often outweigh it.", "The gradient at Pd1, Pd2, Pd3 and Pt is what is left of large parts that cancel. In our repeats of gradients over 0.3 × 10²¹ V/m² that passed our other checks, our DFT code's and VASP's sizes differed by over a quarter at 3 of 36 sites of Pd.", "The gradient at Au is less sure than the known error says. Those of linear gold(I) were 11 to 38% too small, and those of square-planar gold(III) up to 1.9 mm/s off, most of all where the measured one is near zero.", "At Pd1, Pd2, Pd3 and Pt, a coarser mesh of k-points may change the gradient by up to a quarter, or by 0.04 × 10²¹ V/m² where it is small.", "Where the asymmetry is near 1, Vzz's sign and axis say little."]}, "run_times": {"this_property": ["Our DFT code, r²SCAN single point with electric field gradients (16 atoms, 704 k-points): 76 s on 4 vCPUs (Intel Xeon).", "Our DFT code, r²SCAN single point with electric field gradients on a coarser k-mesh as a check (16 atoms, 378 k-points): 32 s on 4 vCPUs (AMD EPYC).", "Our DFT code, r²SCAN single point (16 atoms, 378 k-points): 56 s on 16 vCPUs (Intel Xeon).", "Together these used 22 vCPU-minutes."]}}